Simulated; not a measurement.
{"formula": "BaZnO2", "space_group": "Cmcm", "property": "electronic permittivity and Born charges", "method": {"name": "HSE06 perturbation theory, with the ions held, on the structure from r²SCAN", "program": "dft", "known_error": "In our tests of HSE06 on 19 crystals without moments, the electronic permittivity was typically 2% from the measured one, and at worst 35% too low."}, "notes": ["Those differ slightly, which adds to the error of any difference between the runs, and can by itself fail a check.", "The indices and the reflectance, at normal incidence, hold well below the gap and above the vibrations, and the polarisability is by Clausius and Mossotti's relation. A single permittivity is a mean over directions, and the single index and the reflectance follow from the mean electronic permittivity. The principal indices are listed lowest first, and the birefringence is their spread.", "Tensors have x along a and y in the plane of a and b, and a Born tensor is that of the atom at its site's listed position, with a row for each direction of the field. An element's sites are numbered in the structure's order.", "The structure's stability wasn't tested in HSE06.", "The remaining notes are on the crystal's structure and ground state.", "The gap in r²SCAN is typically 20 to 30% too narrow, by our tests."], "caution": "Some of these results are doubtful; see the notes after them.", "structure": {"cell": {"a": 3.478, "b": 11.986, "c": 5.945}, "sites": [["Ba", "4c", 0, 0.3728, 0.25], ["Zn", "4c", 0, 0.1073, 0.25], ["O", "4a", 0, 0, 0], ["O", "4c", 0, 0.691, 0.25]], "relaxed_in": "r²SCAN", "starting_structure": "a calculated one from the Alexandria database"}, "values": {"electronic_permittivity": 3.87, "refractive_index": 1.97, "principal_refractive_indices": [1.925, 1.972, 2.004], "birefringence": 0.079, "reflectance_below_the_gap": 0.106, "electronic_polarisability_Å3_per_formula_unit": 7.23, "electronic_permittivity_tensor": [[4.01, 0, 0], [0, 3.89, 0], [0, 0, 3.71]], "born_charges_e": [{"site": "Ba", "mean": 2.7, "tensor": [[2.68, 0, 0], [0, 2.83, 0], [0, 0, 2.59]]}, {"site": "Zn", "mean": 2.0, "tensor": [[2.21, 0, 0], [0, 1.92, 0], [0, 0, 1.86]]}, {"site": "O1", "mean": -2.36, "tensor": [[-2.07, 0, 0], [0, -2.36, -0.05], [0, -0.17, -2.64]]}, {"site": "O2", "mean": -2.34, "tensor": [[-2.82, 0, 0], [0, -2.39, 0], [0, 0, -1.81]]}]}, "ground_state": {"method": "r²SCAN", "program": "dft", "energy_above_hull_meV_per_atom": 6, "magnetic_order": "none"}, "notes_on_the_results": {"notes": ["The field's k-mesh was a little too coarse. So HSE06's response is corrected by two thirds of the change that r²SCAN shows from that mesh to a converged one, since HSE06's electronic permittivity changed by about that share in our tests. Uncorrected, the mean electronic permittivity is 3.85.", "The remaining notes are on the crystal's structure and ground state.", "The crystal lies 6 meV per atom above another structure of this formula, a measured one (COD 1540010) in space group P3_121."]}, "run_times": {"this_property": ["HSE06 single point (8 atoms, 45 k-points): 8 s on 16 vCPUs (AMD EPYC).", "HSE06 DFPT permittivity and Born charges with their ground state (8 atoms, 45 k-points): 5.8 min on 16 vCPUs (AMD EPYC).", "r²SCAN DFPT permittivity and Born charges with their ground state (8 atoms, 45 k-points): 56 s on 4 vCPUs (AMD EPYC).", "r²SCAN DFPT permittivity and Born charges with their ground state (8 atoms, 144 k-points, further k-points of its own for the field's response): 13 s on 16 vCPUs (AMD EPYC).", "Together these used 1.7 vCPU-hours."]}}